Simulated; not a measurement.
{"material": "amorphous Si₂₈Ga₁₀Se₆₂", "family": "selector and phase-change alloys", "design": {"base": "Se", "second": "Si", "second_percent": 28, "third": "Ga", "third_percent": 10, "fourth": null, "fourth_percent": 0}, "nominal_atomic_percent": {"Ga": 10.0, "Se": 62.0, "Si": 28.0}, "method": "One cell of this glass, which learned potentials quenched from the melt and DFT then relaxed. One cell's values scatter about the glass's. The melts were cooled under a load, which was chosen to bring six trial glasses near their measured densities. So fast a quench leaves more disorder than a real glass has, and the composition may really crystallise or unmix. VASP then calculated the cells in r²SCAN+rVV10 at one k-point, without spin. A cell counts as relaxed if no force is over 0.15 eV/Å. A learned potential proposes how the ions follow a strain or a field, and directions in which it slides are pinned. That can leave one cell's modulus a fifth too high. The moduli are Voigt's averages, an upper bound. Neighbours are counted within 0.4 Å of the sum of their covalent radii but not across four-membered rings, and their means are over the atoms. The mean bond length averages each kind of bond's median. The formation energy is from the elements' crystals and molecules, whose runs had their own cutoff and k-meshes, with no correction. The electrons' responses are plain r²SCAN's. The spectrum is of independent electrons on a finer mesh, with the empty bands raised by HSE06's shift. Tauc's line is fitted where α is 100,000 to 400,000 per cm. The index is at 1550 nm, from that spectrum alone. The index leaves out the defects' absorption, below the Tauc gap or under 0.25 eV in r²SCAN. A nearly gapless cell's index can be a fifth from the others'.", "check_against_measurements": {"summary": "Against measurements on chalcogenide films and glasses, this method's mean error, and its root-mean-square error in a change, were: density 3% low and 4% (32 cases, and 1 with no value); Young's modulus 14% low and 20% (32 cases); index 7% high and 11% (18 cases); dielectric constant κ 4% high and 24% (8 cases, and 2 with no value); Tauc gap 22% low and 29% (27 cases). Over amorphous materials of all sorts, they were 1% high and 2% for 50 bond lengths, and 1% high and 13% for 53 coordination numbers. Between like materials the Tauc gap did no better than predicting no change. There were too few cases to judge dielectric constant κ. No formation energy or thermal conductivity was compared.", "properties": {"density": {"bar": "met", "least_change_taken_as_resolved": "10%"}, "Young's modulus": {"bar": "missed, with an error in a change of 20%, against a bar of 13% and 44% for predicting no change", "least_change_taken_as_resolved": "22%"}, "refractive index": {"bar": "missed, with an error in a change of 11%, against a bar of 3.5% and 22% for predicting no change", "least_change_taken_as_resolved": "13%"}, "mean bond length": {"bar": "missed, with an error in a change of 2.7% among films, against a bar of 2% and 22% for predicting no change", "least_change_taken_as_resolved": "4%"}, "mean coordination number": {"bar": "missed, with an error in a change of 13% (15% among films), against a bar of 10% and 69% for predicting no change", "least_change_taken_as_resolved": "17%"}}, "failed": {"Tauc gap, between like materials": "an error in a change of 29%, against a bar of 9% and 24% for predicting no change"}}, "atoms_in_the_cell": {"Ga": 10, "Se": 62, "Si": 28}, "density_g_per_cm3": 3.629, "youngs_modulus_gpa": 21.772, "mean_coordination": 2.82, "mean_bond_length_angstrom": 2.334, "formation_energy_ev_per_atom": -0.406, "static_dielectric_constant": 6.988, "refractive_index": 2.285, "tauc_gap_ev": 2.351, "bulk_modulus_gpa": 16.028, "shear_modulus_gpa": 8.548, "electronic_dielectric_constant": 5.277, "hse06_gap_between_levels_at_gamma_ev": 1.388, "failures": [], "structure_from_the_learned_potential": {"cubic_cell_side_angstrom": 14.093, "positions_angstrom": {"Ga": [[5.542, 0.857, 9.299], [5.78, 6.885, 6.021], [6.963, 1.47, 12.082], [11.307, 3.962, 10.05], [7.944, 11.611, 3.209], [5.472, 4.254, 7.536], [8.895, 4.514, 12.395], [0.631, 5.24, 9.739], [0.258, 9.171, 8.853], [2.833, 2.615, 8.681]], "Se": [[2.334, 8.604, 6.055], [0.827, 3.731, 7.846], [3.892, 11.705, 5.722], [1.613, 11.122, 8.702], [11.44, 13.453, 4.211], [0.113, 0.672, 2.823], [12.532, 5.911, 9.916], [13.356, 8.142, 6.878], [12.12, 1.746, 9.832], [1.91, 6.297, 3.227], [5.607, 5.112, 9.785], [5.954, 1.037, 1.181], [11.135, 5.072, 13.099], [7.652, 9.451, 14.077], [10.563, 13.786, 12.566], [1.777, 3.148, 4.681], [0.487, 7.087, 13.353], [8.307, 2.499, 13.596], [8.318, 9.274, 3.409], [10.192, 5.919, 2.381], [12.35, 9.198, 10.074], [6.494, 13.084, 12.508], [7.229, 5.087, 6.236], [5.51, 12.556, 9.164], [4.484, 7.264, 0.587], [9.017, 4.317, 10.007], [7.032, 5.766, 13.248], [3.624, 5.698, 6.579], [7.717, 12.74, 5.288], [2.115, 4.517, 11.742], [2.591, 10.118, 12.589], [12.112, 9.201, 3.561], [4.997, 3.934, 3.435], [5.545, 8.596, 11.2], [10.343, 0.029, 7.468], [1.723, 9.637, 2.086], [4.595, 1.783, 11.457], [10.789, 2.095, 1.462], [13.503, 4.287, 1.726], [2.679, 2.742, 0.956], [5.59, 11.697, 1.828], [7.951, 1.046, 9.855], [12.65, 4.905, 5.445], [14.039, 0.281, 6.894], [13.9, 12.652, 11.195], [2.571, 13.197, 0.45], [0.216, 11.534, 5.167], [6.058, 8.957, 7.117], [9.778, 7.103, 5.868], [9.266, 8.1, 11.293], [3.653, 0.313, 3.878], [1.918, 7.322, 9.545], [4.71, 1.925, 7.276], [1.739, 0.845, 9.816], [10.609, 10.536, 6.48], [5.078, 8.406, 3.754], [13.027, 12.254, 0.797], [9.623, 3.305, 4.925], [11.301, 8.883, 0.287], [9.097, 12.726, 1.428], [9.074, 11.461, 9.864], [13.907, 1.47, 13.248]], "Si": [[1.244, 0.959, 0.857], [3.214, 7.949, 2.38], [7.431, 12.895, 10.289], [12.827, 9.883, 5.598], [3.204, 4.894, 4.458], [10.578, 5.355, 4.56], [3.869, 8.219, 12.669], [11.981, 0.741, 6.016], [12.682, 2.404, 2.703], [10.136, 9.0, 4.664], [4.384, 9.491, 5.712], [9.634, 9.646, 12.983], [4.315, 13.679, 1.847], [11.298, 4.309, 1.117], [12.842, 13.547, 13.01], [3.281, 2.442, 3.13], [12.975, 10.283, 13.708], [1.928, 10.787, 6.502], [12.518, 10.884, 11.507], [10.342, 11.614, 11.828], [3.93, 3.78, 10.382], [14.068, 1.678, 8.694], [7.042, 13.178, 0.71], [9.921, 12.737, 5.736], [7.343, 7.843, 12.467], [11.863, 2.806, 4.892], [2.168, 6.889, 11.837], [0.98, 9.258, 13.996]]}}, "structure_relaxed_by_dft": {"cubic_cell_side_angstrom": 14.292, "positions_angstrom": {"Ga": [[5.761, 1.0, 9.224], [5.731, 7.049, 5.97], [7.323, 1.573, 12.022], [11.548, 4.131, 10.224], [7.883, 11.719, 3.378], [5.484, 4.393, 7.493], [9.057, 4.669, 12.59], [0.735, 5.329, 9.882], [0.167, 9.267, 9.019], [2.888, 2.697, 8.8]], "Se": [[2.202, 8.705, 6.131], [0.89, 3.877, 7.94], [3.708, 11.84, 5.834], [1.529, 11.209, 8.858], [11.588, 13.609, 4.252], [0.079, 0.665, 2.915], [12.87, 6.025, 10.3], [13.472, 8.221, 7.041], [12.263, 1.905, 9.781], [1.902, 6.369, 3.226], [5.662, 5.28, 9.745], [6.175, 0.61, 1.168], [11.285, 5.217, 13.375], [7.857, 9.49, 0.141], [10.809, 13.978, 12.914], [1.812, 3.201, 4.673], [0.539, 7.126, 13.483], [8.36, 2.682, 13.72], [8.264, 9.319, 3.735], [10.405, 6.001, 2.458], [12.412, 9.439, 10.17], [7.032, 13.497, 12.361], [7.228, 5.272, 6.174], [5.913, 12.933, 8.889], [4.538, 7.424, 0.608], [9.28, 4.608, 10.193], [7.087, 5.913, 13.266], [3.614, 5.819, 6.563], [7.914, 12.857, 5.498], [2.299, 4.626, 11.847], [2.567, 10.238, 12.818], [12.182, 9.263, 3.691], [5.013, 4.056, 3.4], [5.618, 8.916, 11.518], [10.663, 14.19, 7.564], [1.611, 9.654, 2.075], [4.851, 1.886, 11.434], [10.933, 2.14, 1.449], [13.667, 4.28, 1.775], [2.746, 2.61, 0.989], [5.413, 11.65, 2.696], [8.172, 1.349, 9.68], [12.81, 4.847, 5.517], [14.289, 0.459, 6.892], [14.033, 12.808, 11.334], [2.642, 13.172, 0.882], [0.046, 11.651, 5.354], [5.938, 9.093, 7.142], [9.998, 7.121, 5.997], [9.299, 8.414, 11.445], [3.83, 0.434, 4.054], [1.94, 7.476, 9.71], [4.732, 2.062, 7.28], [1.693, 0.961, 9.91], [10.704, 10.609, 6.576], [5.005, 8.52, 3.834], [13.356, 12.323, 0.8], [9.741, 3.358, 4.965], [11.431, 9.056, 0.233], [9.128, 12.602, 1.605], [9.417, 11.863, 9.951], [14.269, 1.314, 13.539]], "Si": [[1.364, 0.783, 1.007], [3.181, 8.029, 2.373], [7.72, 13.353, 10.208], [12.887, 9.958, 5.741], [3.214, 4.961, 4.451], [10.746, 5.398, 4.637], [3.914, 8.391, 12.894], [12.167, 0.717, 6.036], [12.828, 2.381, 2.727], [10.182, 9.055, 4.786], [4.237, 9.633, 5.776], [9.722, 9.896, 13.194], [4.557, 13.728, 2.131], [11.461, 4.367, 1.161], [13.098, 13.664, 13.243], [3.373, 2.455, 3.166], [13.163, 10.383, 13.872], [1.78, 10.88, 6.648], [12.645, 11.049, 11.699], [10.455, 11.871, 12.047], [4.094, 3.867, 10.451], [14.266, 1.821, 8.727], [6.953, 12.594, 0.626], [10.109, 12.858, 5.813], [7.443, 8.045, 12.696], [11.969, 2.782, 4.922], [2.268, 7.003, 11.993], [0.95, 9.302, 14.164]]}}, "run_times": ["melt and quench on a learned NEP in LAMMPS, and an anneal on PET-MAD-S 1.6, 6 runs (100 atoms): 1,290 to 1,922 s each on 4 vCPUs (AMD EPYC).", "r²SCAN+rVV10 relaxation in VASP, 6 runs (100 atoms): 416 to 2,733 s each on 16 vCPUs (AMD EPYC, Intel Xeon).", "r²SCAN response to a field in VASP, 4 runs (100 atoms): 936 to 2,208 s each on 16 vCPUs (AMD EPYC, Intel Xeon).", "r²SCAN+rVV10 force constants in VASP, 4 runs (100 atoms): 393 to 1,090 s each on 16 vCPUs (AMD EPYC, Intel Xeon).", "r²SCAN+rVV10 elastic constants in VASP, 5 runs (100 atoms): 532 to 2,661 s each on 16 vCPUs (AMD EPYC, Intel Xeon).", "HSE06 levels in VASP, 4 runs (100 atoms): 175 to 225 s each on 16 vCPUs (AMD EPYC).", "r²SCAN optical spectrum in VASP, 4 runs (100 atoms): 361 to 814 s each on 16 vCPUs (AMD EPYC, Intel Xeon).", "r²SCAN+rVV10 elastic constants in VASP, with no result: 207 s on 16 vCPUs (Intel Xeon)."]}